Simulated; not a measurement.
{"formula": "Co2MnSb", "space_group": "Fm-3m", "property": "Mössbauer parameters", "of": {"nucleus": "121Sb"}, "method": {"name": "r²SCAN", "program": "dft", "known_error": "In our tests its isomer shifts missed 16 measured ones by 0.5 mm/s on average, and its quadrupole couplings missed 83 measured ones of various elements, three of them Sb's, by 10% in the median."}, "notes": ["The parameters are for atoms at rest.", "The hyperfine field rests on the calculated magnetic order, leaves out its orbital and dipolar parts, and isn't given as a value. At Sb in Pd₂MnSb it was 15% too large (Phys. Rev. C 13, OSTI 7362589).", "The isomer shift is against InSb, from the density at the nucleus by a straight line that is fitted to measured shifts. In our tests that line put InSb itself at +0.47 mm/s, and not at zero. How well it ranks similar crystals hasn't been tested.", "The values leave out spin–orbit coupling.", "The remaining notes are on the crystal's structure and ground state.", "r²SCAN can give a metal moments that are too large, or that the real one lacks, and can choose the wrong order."], "structure": {"cell": {"a": 5.973}, "sites": [["Co", "8c", 0.25, 0.25, 0.25], ["Mn", "4a", 0, 0, 0], ["Sb", "4b", 0.5, 0.5, 0.5]], "relaxed_in": "r²SCAN", "starting_structure": "a calculated one from the Materials Project"}, "values": {"sites": {"Sb": {"isomer_shift_mm_per_s": 3.89, "quadrupole_coupling_mm_per_s": 0, "contact_hyperfine_field_T": null}}}, "ground_state": {"method": "r²SCAN", "program": "dft", "energy_above_hull_meV_per_atom": 0, "magnetic_order": "ferromagnetic"}, "notes_on_the_results": {"notes": ["At Sb the calculation gives a contact hyperfine field of +73.7 T, counted as positive along the crystal's net spin moment.", "By Löwdin's projections, Sb's valence shell holds 1.53 s and 3.84 p electrons. These counts move charge from anions to cations, so they compare only between sites with like neighbours, and to about 0.03 electron. In a few test crystals an s electron was worth about −19 mm/s of shift, and a p electron +1."]}, "run_times": {"this_property": ["r²SCAN single point with electric field gradients (4 atoms, 27×27×27 k-mesh, spin-polarised): 18 s on 16 vCPUs (AMD EPYC).", "r²SCAN single point with electric field gradients (4 atoms, 19×19×19 k-mesh, spin-polarised): 34 s on 4 vCPUs (AMD EPYC).", "r²SCAN single point (4 atoms, 16×16×16 k-mesh, spin-polarised): 35 s on 4 vCPUs (Intel Xeon).", "Together these used 9.4 vCPU-minutes."]}}